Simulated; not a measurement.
{"series": "Core levels after adsorption of compounds of P on α-cristobalite SiO₂(101) with 4.9 single silanols per nm²", "what_changes": "the ligands", "about": "These values are gathered from the members' own records, and the series may have further members that aren't given here. A pair of members is compared in the methods that have both. The methods disagree on it if two put it in opposite orders, each by more than any stated margin, and it's otherwise too close to tell if one is within that margin. Signs are counted likewise. A percentage is null where the mean size is within the margin. Agreement between methods doesn't show that they're right.", "quantities": [{"quantity": "P 2p3/2 binding energy from the clean face's vacuum level, in eV", "methods_and_checks": ["Plane-wave PAW DFT in VASP 6.6.1, as the difference of total energies with and without a core hole, corrected on a surface for the hole's periodic images. Each functional takes the same structure, which r²SCAN+rVV10 in our DFT code relaxed, mostly from a learned potential's proposal. Each element's binding energies are tied to one measured line, so the functionals' agreement on their size shows little, and it's their changes between members that test them. The runs have a frozen core, and on our test molecules r²SCAN's 2p shifts of Al, Si, P and S were on average 6 to 7% larger than all-electron PySCF's, by up to 0.6 eV, and some metals' were off by as large a share or more. A small shift whose initial- and final-state parts nearly cancel can be off by a larger one. A member with unlike atoms of an element gives the sort that its note names. Unless the quantity names an element, that atom can be of another element from one member to the next, as the one that binds comes first. Outside metals each face has its own zero, its vacuum level, so a change of binding energy between faces includes that of their potentials, and spectra wouldn't show it as it stands. Members can differ in their site and coverage, and their own records have the known errors."], "members": [{"member": "PF5", "note": "2p3/2 of P in PF5, bonded to 5 F, and to O of the surface; its sort is unchecked against measurements", "r²SCAN": 142.61, "HSE06": 142.81, "PBEsol": 142.1}, {"member": "PO(OMe)3", "note": "2p3/2 of P in PO(OMe)3 (which has no bond to the surface), bonded to 4 O; its sort is unchecked against measurements", "r²SCAN": 140.2, "HSE06": 140.3, "PBEsol": 139.89}, {"member": "PEt3", "note": "2p3/2 of P in PEt3 (which has no bond to the surface), bonded to 3 C; its sort is unchecked against measurements", "r²SCAN": 135.6, "HSE06": 135.63, "PBEsol": 135.64}], "agreement": {"margin": 0.1, "all methods": {"on_each_member's_sign": {"agree": 3, "disagree": 0}, "on_each_pair's_order": {"agree": 3, "disagree": 0}}, "HSE06 against r²SCAN": {"on_each_member's_sign": {"agree": 3, "disagree": 0}, "on_each_pair's_order": {"agree": 3, "disagree": 0}, "mean_difference": 0.11, "mean_absolute_difference_as_percent_of_the_mean_size": 0.1, "mean_absolute_difference_in_changes_between_members_as_percent_of_their_mean_size": 2.4}, "PBEsol against r²SCAN": {"on_each_member's_sign": {"agree": 3, "disagree": 0}, "on_each_pair's_order": {"agree": 3, "disagree": 0}, "mean_difference": -0.26, "mean_absolute_difference_as_percent_of_the_mean_size": 0.2, "mean_absolute_difference_in_changes_between_members_as_percent_of_their_mean_size": 7.8}}}, {"quantity": "shift of the named atom's line from the free molecule's, in eV", "methods_and_checks": ["Plane-wave PAW DFT in VASP 6.6.1, as the difference of total energies with and without a core hole, corrected on a surface for the hole's periodic images. Each functional takes the same structure, which r²SCAN+rVV10 in our DFT code relaxed, mostly from a learned potential's proposal. Each element's binding energies are tied to one measured line, so the functionals' agreement on their size shows little, and it's their changes between members that test them. The runs have a frozen core, and on our test molecules r²SCAN's 2p shifts of Al, Si, P and S were on average 6 to 7% larger than all-electron PySCF's, by up to 0.6 eV, and some metals' were off by as large a share or more. A small shift whose initial- and final-state parts nearly cancel can be off by a larger one. A member with unlike atoms of an element gives the sort that its note names. Unless the quantity names an element, that atom can be of another element from one member to the next, as the one that binds comes first. Outside metals each face has its own zero, its vacuum level, so a change of binding energy between faces includes that of their potentials, and spectra wouldn't show it as it stands. Members can differ in their site and coverage, and their own records have the known errors."], "members": [{"member": "PF5", "note": "2p3/2 of P in PF5, bonded to 5 F, and to O of the surface; counted from free PF5's P bonded to 5 F; its sort is unchecked against measurements", "r²SCAN": -1.89, "HSE06": -1.87, "PBEsol": -1.91}, {"member": "PEt3", "note": "2p3/2 of P in PEt3 (which has no bond to the surface), bonded to 3 C; counted from free PEt3's P bonded to 3 C; its sort is unchecked against measurements", "r²SCAN": 0.27, "HSE06": 0.25, "PBEsol": 0.23}], "agreement": {"margin": 0.1, "all methods": {"on_each_member's_sign": {"agree": 2, "disagree": 0}, "on_each_pair's_order": {"agree": 1, "disagree": 0}}, "HSE06 against r²SCAN": {"on_each_member's_sign": {"agree": 2, "disagree": 0}, "on_each_pair's_order": {"agree": 1, "disagree": 0}, "mean_difference": 0.0, "mean_absolute_difference_as_percent_of_the_mean_size": 1.9, "mean_absolute_difference_in_changes_between_members_as_percent_of_their_mean_size": 1.9}, "PBEsol against r²SCAN": {"on_each_member's_sign": {"agree": 2, "disagree": 0}, "on_each_pair's_order": {"agree": 1, "disagree": 0}, "mean_difference": -0.03, "mean_absolute_difference_as_percent_of_the_mean_size": 2.8, "mean_absolute_difference_in_changes_between_members_as_percent_of_their_mean_size": 0.9}}}, {"quantity": "C 1s binding energy from the clean face's vacuum level, in eV", "methods_and_checks": ["Plane-wave PAW DFT in VASP 6.6.1, as the difference of total energies with and without a core hole, corrected on a surface for the hole's periodic images. Each functional takes the same structure, which r²SCAN+rVV10 in our DFT code relaxed, mostly from a learned potential's proposal. Each element's binding energies are tied to one measured line, so the functionals' agreement on their size shows little, and it's their changes between members that test them. The runs have a frozen core, and on our test molecules r²SCAN's 2p shifts of Al, Si, P and S were on average 6 to 7% larger than all-electron PySCF's, by up to 0.6 eV, and some metals' were off by as large a share or more. A small shift whose initial- and final-state parts nearly cancel can be off by a larger one. A member with unlike atoms of an element gives the sort that its note names. Unless the quantity names an element, that atom can be of another element from one member to the next, as the one that binds comes first. Outside metals each face has its own zero, its vacuum level, so a change of binding energy between faces includes that of their potentials, and spectra wouldn't show it as it stands. Members can differ in their site and coverage, and their own records have the known errors."], "members": [{"member": "PO(OMe)3", "note": "1s of C in PO(OMe)3 (which has no bond to the surface), bonded to 3 H and O; its sort is unchecked against measurements", "r²SCAN": 292.79, "HSE06": 292.83, "PBEsol": 292.69}, {"member": "PEt3", "note": "1s of C in PEt3 (which has no bond to the surface), bonded to 2 H, C and P; its sort is unchecked against measurements", "r²SCAN": 290.32, "HSE06": 290.33, "PBEsol": 290.35}], "agreement": {"margin": 0.1, "all methods": {"on_each_member's_sign": {"agree": 2, "disagree": 0}, "on_each_pair's_order": {"agree": 1, "disagree": 0}}, "HSE06 against r²SCAN": {"on_each_member's_sign": {"agree": 2, "disagree": 0}, "on_each_pair's_order": {"agree": 1, "disagree": 0}, "mean_difference": 0.025, "mean_absolute_difference_as_percent_of_the_mean_size": 0.0, "mean_absolute_difference_in_changes_between_members_as_percent_of_their_mean_size": 1.2}, "PBEsol against r²SCAN": {"on_each_member's_sign": {"agree": 2, "disagree": 0}, "on_each_pair's_order": {"agree": 1, "disagree": 0}, "mean_difference": -0.035, "mean_absolute_difference_as_percent_of_the_mean_size": 0.0, "mean_absolute_difference_in_changes_between_members_as_percent_of_their_mean_size": 5.3}}}]}